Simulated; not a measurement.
{"series": "SiO* → O* + Si* on Ru(0001)", "what_changes": "the layer that covers the face", "about": "These values are gathered from the members' own records, and the series may have further members that aren't given here. A pair of members is compared in the methods that have both. The methods disagree on it if two put it in opposite orders, each by more than any stated margin, and it's otherwise too close to tell if one is within that margin. Signs are counted likewise. A percentage is null where the mean size is within the margin. Agreement between methods doesn't show that they're right.", "quantities": [{"quantity": "the top above the free molecule, in eV", "methods_and_checks": ["Plane-wave PAW DFT. rev-vdW-DF2 made the structures and vibrations, from starts that learned potentials proposed, and r²SCAN+rVV10, optB88-vdW and RPBE are single points on those structures. optB88-vdW is close kin to rev-vdW-DF2, so their agreement shows little. RPBE has no dispersion, so it binds large fragments too weakly, to the slab and to each other. A star marks what is adsorbed. Energies are electronic, with no zero-point energy unless they say so. PET-MAD ran with D3 dispersion. A covered cell keeps its whole layer, and no barrier to getting through that is counted. Against 15 barriers of small molecules on Ru, Rh, Ir and NiAl, derived from measurements (three are those of functionals that match molecular beams, one of them RPBE), the mean absolute error was 0.41 eV (46% of the mean size) in rev-vdW-DF2, 0.50 (55%) in r²SCAN+rVV10, 0.35 (39%) in optB88-vdW and 0.16 (18%) in RPBE. On average rev-vdW-DF2 put the 7 from the gas 0.56 eV (77%) too low, the 5 splittings on the surface 0.29 eV (31%) too low and the 3 recombinations 0.28 eV (22%) too high. In rev-vdW-DF2, 29 differences between them of over 0.2 eV (0.87 on average) were 58% off, and 86% had the right sign. So rev-vdW-DF2 missed our pass mark (0.2 eV and 25%, with differences under 50% off and 85% right in sign). RPBE met it. Trends between faces are barely tested. No measured case had a halogen, a precursor or a large ligand, or was on Mo or a silicide. That check is of clean faces. Among spectators only two values were checked, water's binding among O on Ru and CO's barrier to burning among O on Rh (with 0.44 of a layer, against the measured 0.5), and the mean absolute error was 0.18 eV (20% of the mean size) in rev-vdW-DF2, 0.33 (37%) in r²SCAN+rVV10, 0.18 (21%) in optB88-vdW and 0.27 (30%) in RPBE. These are too few for a pass."], "members": [{"member": "none", "rev-vdW-DF2": -2.21, "r²SCAN+rVV10": -2.57, "optB88-vdW": -2.09, "RPBE": -1.44}, {"member": "Si*, 16 in the cell, or 15.7 a nm²", "note": "In DFT a rough band between a minimum of the reactants and one of the products showed no saddle above both, so the top is the highest minimum on it. Its own record lists doubts.", "r²SCAN+rVV10": -2.46, "optB88-vdW": -1.73, "RPBE": -1.22}]}]}